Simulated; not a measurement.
{"formula": "Tl2CuCoO4", "space_group": "Fddd", "property": "relaxed structure and formation energy", "method": {"name": "r²SCAN+U+rVV10 (U = 3 eV on Cu and 2.3 eV on Co)", "program": "our DFT code", "known_error": "On oxides, oxysalts and halides of mono- and divalent Cu in our tests, each left out of the fit of its elements' energies, it missed measured formation enthalpies by 0.02 eV per atom on average. Its competing phases and elements may have used any of our builds. Put on one zero, their energies agreed within 0.13 meV per atom in nine of ten, but about one magnetic run in fifty ended in another state."}, "notes": ["A learned potential took the relaxation's first steps, and DFT finished it. No distortion of lower symmetry was looked for, except any that an order of spins or orbitals brings, so the crystal may be unstable against one.", "The values with spin–orbit coupling rest on a further run, with no atom moved and the spins started along c. All the others leave it out. In our tests on six compounds, our DFT code and VASP differed by 0.01 eV per atom on average in the coupling's effect on the formation energy.", "The hull is built from a list of measured and predicted phases of these elements, in the same method. Most of those were relaxed by a learned potential and then loosely by DFT, which in a few left the potential's cell as it was.", "The energies of the metals with a U, and of O₂, F₂ and Cl₂, each have a shift that is fitted to measured formation enthalpies.", "The formation energy is relative to hcp Tl, Cu's fitted energy, Co's fitted energy and O₂'s fitted energy.", "Our list of phases has no other structure of this formula, so none was compared.", "Its gap is called direct or indirect in the zone of the magnetic cell, which is twice as large as the crystal's primitive cell and folds its bands.", "In our tests on oxides, the gap in r²SCAN with a U missed measured ones by 0.5 eV on average, and was about as often too wide as too narrow.", "r²SCAN+U+rVV10 can choose the wrong magnetic order, or give one to a crystal that really has none."], "caution": "Some of these results are doubtful; see the notes after them.", "values": {"formation_energy_eV_per_atom": -0.707, "energy_above_hull_meV_per_atom": 242, "band_gap_eV": 0.68, "gap_is_direct": false, "least_direct_gap_eV": 0.76, "density_g_per_cm3": 6.43, "volume_Å3_per_atom": 19.21, "magnetic_order": "antiferromagnetic", "kind_of_order_is_decided_in_this_method": true, "net_moment_μB_per_formula_unit": 0.0, "formation_energy_with_spin_orbit_eV_per_atom": -0.671, "band_gap_with_spin_orbit_eV": 0.65, "dimensions_of_bonding": 2, "is_polar": false, "nearest_neighbours_Å": {"Co–O": 1.82, "Cu–O": 1.82, "Tl–O": 2.39}, "neighbours": {"Tl": "2 O at 2.39 Å (90° apart) [4 more O at 3.51 Å]", "Cu": "4 O at 1.82 Å [CuO₄ square, angles 85 to 95°]", "Co": "4 O at 1.82 Å [CoO₄ square, angles 85 to 95°]", "O": "1 Co at 1.82 Å, 1 Cu at 1.82 Å (Co–O–Cu 95°) and 1 Tl at 2.39 Å"}, "shortest_distances_of_other_pairs_Å": {"Cu–Co": 2.68, "Tl–Cu": 3.31, "Tl–Co": 3.59, "Tl–Tl": 3.64}, "lowest_mixture_of_other_formulas": [{"formula": "Tl4O3", "space_group": "P2_1/m", "share_of_atoms": 0.389, "formation_energy_eV_per_atom": -0.786, "structure_is_from": "the Materials Project"}, {"formula": "Co3O4", "space_group": "Fd-3m", "share_of_atoms": 0.292, "formation_energy_eV_per_atom": -1.294, "structure_is_from": "the Materials Project"}, {"formula": "CuO", "space_group": "C2/c", "share_of_atoms": 0.25, "formation_energy_eV_per_atom": -0.818, "structure_is_from": "the Materials Project"}, {"formula": "Tl2O3", "space_group": "Ia-3", "share_of_atoms": 0.069, "formation_energy_eV_per_atom": -0.876, "structure_is_from": "the Materials Project"}], "energy_above_that_mixture_meV_per_atom": 242}, "structure": {"origin_choice": 2, "cell": {"a": 5.359, "b": 11.676, "c": 19.644}, "sites": [["Tl", "16g", 0.125, 0.125, 0.2935], ["Cu", "8a", 0.125, 0.125, 0.125], ["Co", "8b", 0.125, 0.125, 0.625], ["O", "32h", 0.1243, 0.2697, 0.8704]], "relaxed_in": "r²SCAN+U+rVV10 (U = 3 eV on Cu and 2.3 eV on Co)", "before_relaxation": {"source": "a calculated one from the Alexandria database", "space_group": "Fddd", "origin_choice": 2, "cell": {"a": 5.465, "b": 12.025, "c": 20.977}, "sites": [["Tl", "16g", 0.125, 0.125, 0.2973], ["Cu", "8a", 0.125, 0.125, 0.125], ["Co", "8b", 0.125, 0.125, 0.625], ["O", "32h", 0.1234, 0.2726, 0.8729]]}}, "notes_on_the_results": {"notes": ["Through its 4 O, Cu shares edges with 2 Co. Through its 4 O, Co shares edges with 2 Cu. That count leaves out Tl.", "The strongest bonds, judged by their lengths, form layers, and the shortest contact between those is Tl–Cu at 3.31 Å.", "Occupations of the d shells' natural orbitals, out of 1 for each spin, with U = 2.3 eV on Co and 3 eV on Cu: Cu, 1.00, 0.99 × 2, 0.97, 0.64 in both spins; Co, majority 1.00 × 3, 0.96, 0.54 and minority 0.99, 0.95, 0.37, 0.16 × 2.", "The electrons with a U may settle in several states, and this is the lowest that a search found in this cell."]}, "run_times": {"relaxation_and_ground_state": ["The learned potential PET-OMat, first guess at the structure, which DFT may not use (16 atoms): 12 s on 4 vCPUs (AMD EPYC).", "Our DFT code, r²SCAN+U+rVV10 single point, 4 runs (16 atoms, spin-polarised): from 24 s (45 k-points) to 33 s (32 k-points) on 4 vCPUs (Intel Xeon), summing to 1.8 min.", "Our DFT code, r²SCAN+U+rVV10 single point, 16 runs (spin-polarised): from 10 s (16 atoms, 96 k-points, light settings) to 79 s (32 atoms, 48 k-points, light settings) on 16 vCPUs, summing to 7.8 min.", "Our DFT code, r²SCAN+U+rVV10 search for the lowest filling of the orbitals, 2 runs (16 atoms, 12 k-points, spin-polarised, light settings): 3.6 to 4.0 min each on 4 vCPUs (Intel Xeon).", "Our DFT code, r²SCAN+U+rVV10 search for the lowest filling of the orbitals (32 atoms, 6 k-points, spin-polarised, light settings): 31 s on 16 vCPUs (Intel Xeon).", "Our DFT code, r²SCAN+U+rVV10 relaxation, 5 runs (spin-polarised): from 21 s (16 atoms, 160 k-points, 2 steps) to 2.0 min (32 atoms, 80 k-points, 2 steps) on 16 vCPUs (Intel Xeon), summing to 4.3 min.", "Our DFT code, r²SCAN+U+rVV10 single point (16 atoms, 81 k-points, light settings): 40 s on 4 vCPUs (Intel Xeon).", "Our DFT code, r²SCAN+U+rVV10 single point with band energies, 4 runs (32 atoms, spin-polarised): from 56 s (24 k-points, bands at 17 k-points) to 4.0 min (80 k-points, bands at 171 k-points) on 16 vCPUs (Intel Xeon), summing to 9.6 min.", "Our DFT code, r²SCAN+U+rVV10+SOC single point with band energies (32 atoms, 24 k-points, bands at 17 k-points): 3.1 min on 16 vCPUs (Intel Xeon).", "Together these used 7.5 vCPU-hours."]}}